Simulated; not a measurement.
{"formula": "Cu2SiS3", "space_group": "Cmc2_1", "property": "point defect", "of": {"defect": "S on Si's site"}, "method": {"name": "HSE06 supercell at one k-point, with the atoms relaxed from where r²SCAN left them after a search in PBEsol, and corrected for its size, with r²SCAN's changes of energy in a larger supercell of 144 atoms", "program": "VASP 6.6.1, with our DFT code for the band gap and the permittivities, our DFT code for the search for higher spins, and pydefect 0.10.1 for the correction", "known_error": "This sort of defect wasn't checked systematically, but donors' levels deeper than 0.1 eV were 0.3 eV from measured ones on average, and anion vacancies' 0.5 eV; those tests had no larger supercell and no relaxation in the hybrid."}, "notes": ["Charges from +2 to −2 were calculated, in a supercell of 72 atoms whose images lie 10.9 Å apart. There, at one mean-value k-point, away from Γ, VASP relaxed 21 defect structures with PBEsol, and then, with r²SCAN, the best at each charge that the defect held. A relaxation stops, often at its first step in the second functional, once it is predicted to gain under 4 meV more in the first or 8 meV in the second, and that gain is counted. One that runs out of steps may have up to 50 meV left. The size correction (after Kumagai and Oba) uses a static permittivity of 9.0 to 10.6 by axis.", "Only the nearest neighbours are listed, so longer bonds may be left out.", "The remaining notes are on the crystal's structure and ground state.", "r²SCAN puts Cu's and Ag's filled d levels too high, so such a compound's gap is typically 0.6 to 1.1 eV too narrow, and can close."], "caution": "Some of these results are doubtful; see the notes after them.", "structure": {"cell": {"a": 10.912, "b": 6.351, "c": 6.043}, "sites": [["Cu", "8b", 0.1614, 0.1638, 0], ["Si", "4a", 0, 0.3309, 0.471], ["S", "4a", 0, 0.3448, 0.8429], ["S", "8b", 0.1616, 0.177, 0.375]], "relaxed_in": "r²SCAN", "starting_structure": "a calculated one from the Materials Project"}, "values": {"host_band_gap_eV": 2.46, "stable_charges": [0, -1, -2], "further_charges_may_be_stable": true, "transition_levels": [{"charges": "0/-1", "above_valence_band_eV": 0.54, "below_conduction_band_eV": 1.92}, {"charges": "-1/-2", "above_valence_band_eV": 1.4, "below_conduction_band_eV": 1.06}], "capture_of_a_carrier": {"charge_before": -2, "captures": "hole", "zero_phonon_line_eV": 1.4, "relaxation_energy_eV": 0.3, "mean_phonon_energy_meV": 25, "huang_rhys_factor": null, "classical_barrier_to_nonradiative_capture_eV": null, "emission_peak_if_radiative_eV": 1.1, "emission_width_at_300_K_eV": 0.3}}, "ground_state": {"method": "r²SCAN", "program": "our DFT code", "energy_above_hull_meV_per_atom": 8, "magnetic_order": "none"}, "notes_on_the_results": {"notes": ["VASP then relaxed the perfect cell and three of the defect's structures in HSE06, on the same lattice. The perfect cell's atoms moved by up to 0.03 Å, which gained 0.14 eV, and the defect's structures were given the same moves beforehand. The valence-band top is the perfect cell's highest level, moved by r²SCAN's step from its k-point to the true top. The gap of 2.46 eV is HSE06's by our DFT code on r²SCAN's structure, plus the 0.07 eV by which relaxing widened it at the cell's k-point.", "With r²SCAN, VASP also relaxed the states that are stable or nearly so in a larger supercell, of 144 atoms whose images lie 14.0 Å apart, and corrected them likewise. That changed their energies by −0.02 eV at 0, −0.05 eV at −1 and −0.09 eV at −2. HSE06 wasn't run in that cell, and its energies at those charges are given the same changes.", "As the Fermi level rises through the gap, the defect's charge goes from 0 to −1, then −2. (0/−1) lies 0.54 eV above the valence-band top and 1.92 eV below the conduction-band bottom. (−1/−2) lies 1.40 eV above the valence-band top and 1.06 eV below the conduction-band bottom. No positive state was found to be stable in the gap.", "At a charge of 0, it has 2 S at 2.02 Å, where Si had 4 S at 2.08 to 2.24 Å (of which 2 S are now 2.54 to 2.66 Å away). At a charge of −1, with one unpaired electron and 31% of the atoms' spin on one S, it has 2 S at 2.03 Å, where Si had 4 S at 2.08 to 2.24 Å (of which 2 S are now 2.72 to 3.42 Å away), and lies 1.4 Å off the site. At a charge of −2, it has 2 S at 2.06 Å, where Si had 4 S at 2.08 to 2.24 Å (of which 2 S are now 2.68 to 2.97 Å away), and lies 0.8 Å off the site.", "Where a closed shell's last filled and first empty orbitals lay close in energy and were at least partly localised, our DFT code relaxed it in r²SCAN both without spin and as a triplet, in the first supercell. For the charge of 0, where they lay 0.33 eV apart, the triplet lies 0.95 eV higher than the closed shell once the spread carriers have moved with the band edges (0.20 eV higher before). Our DFT code then ran HSE06 on both spins, each held at its own structure in r²SCAN. In HSE06 the triplet at 0 is 0.33 eV higher than the closed shell. At the closed shell's structure instead, the triplet lies 0.29 eV higher than the closed shell. The spins' order may differ in the larger supercell, where they weren't compared. No state with opposed spins and no net moment was sought.", "The defect's own relaxation in HSE06 gained 0.10 eV at 0, 0.15 eV at −1 and 0.05 eV at −2.", "At a charge of −2 the defect can capture a hole from the valence-band top, which frees 1.40 eV. The atoms then move, by 6.1 amu^½ Å in mass-weighted distance, and give 0.30 eV to phonons, so the emission peaks at 1.10 eV. Of that relaxation, 0.05 eV is the correction for the cell's size, mostly for the ions' polarisation beyond it. The motion and its forces are only those within the cell. By the forces that set off that motion, the phonons' mean energy is 25 meV. That makes the band 0.20 eV wide at half its height in the cold, and 0.30 eV at 300 K. The classical barrier to capture and the Huang–Rhys factor are too sensitive to the small forces that were left on the initial structure to be given. Any error in HSE06's gap passes into these energies. Stiff modes rule the phonons' mean energy, and far softer ones the atoms' motion, so a Huang–Rhys factor made from that energy couldn't be trusted. In our one test, HSE06 put the emission of C in GaN 0.6 eV too low.", "The study in r²SCAN has this doubt. By a count of its electrons it could be a donor, but no run at a positive charge gave a state that is counted. r²SCAN's valence band lies above HSE06's, and may cover a donor level. So any level near that band may be wrong, and a positive charge may be stable.", "HSE06 often makes so wide a gap too narrow, by a few tenths of an eV or, in the widest, by over 2 eV, so levels may lie further from one edge or both than is given, and one just inside the true gap may be missed.", "Another form of this crystal is 2 meV per atom lower, so this one may be unstable to a distortion that this supercell can't hold."]}, "run_times": {"this_property": ["Our DFT code, r²SCAN single point (12 atoms, 48 k-points): 7 s on 4 vCPUs (AMD EPYC).", "Our DFT code, HSE06 single point with band energies (12 atoms, 60 k-points, bands at 7 k-points): 1.8 min on 16 vCPUs (AMD EPYC).", "Our DFT code, r²SCAN single point with band energies (12 atoms, 90 k-points, bands at 4 k-points): 15 s on 4 vCPUs (AMD EPYC).", "Our DFT code, r²SCAN DFPT Γ-point phonons, permittivity and Born charges with their ground state (12 atoms, 72 k-points, further k-points of its own for the field's response): 42 s on 16 vCPUs (AMD EPYC).", "pydefect, finite-size charge corrections, 30 runs: 2 to 5 s each on 4 vCPUs, summing to 80 s.", "Our DFT code, r²SCAN relaxation of a supercell's atoms, to compare its spins, 2 runs (72 atoms, 1 k-point): 68 s (2 steps) and 6.0 min (spin-polarised, 6 steps) on 4 vCPUs (Intel Xeon).", "Our DFT code, HSE06 single point of a supercell, to compare its spins, 3 runs (72 atoms, 1 k-point): from 52 s to 2.5 min (spin-polarised) on 4 vCPUs (Intel Xeon), summing to 5.5 min.", "Its runs, timed or not, include those on the perfect crystal, and the semilocal search for the defect's structures."]}}